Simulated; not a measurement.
{"material": "amorphous SiO₂/largely crystalline HfO₂ with an oxide layer of 50% Al and 50% Ga", "family": "dipole layers between amorphous silica and largely crystalline hafnia", "design": {"dopant": "Ga", "codopant": "Al", "share": 50}, "added_cations_1e14_per_cm2": {"Al": 3.63, "Ga": 3.63}, "method": "Learned potentials made this structure. NEP89 quenched the two films, and PET-MAD relaxed them, and then, with every mass set to 25 u, melted the middle of the stack at 5000 K, held it at 3200 K for 4.5 ps, cooled it to 1400 K in 9 ps and then to 100 K, and relaxed it. r²SCAN at 500 eV (PAW, Γ point, dipole correction) then relaxed it for up to 12 steps, towards 0.12 eV/Å. Atoms tagged 0 stayed where the potentials put them, and those tagged 2 moved as one body. The undoped stacks' and crystalline oxides' values were calculated beforehand in the DFT code, with the same PAW files. A threshold shift is the vacuum step of a blank, which is the same stack with a layer of HfO₂, less this stack's.", "check_against_measurements": "This method missed its check: for six elements, differences between mean shifts were 0.32 V off, where 0.25 was allowed and predicting no change gives 0.44. That supports a large change's direction, and not its size. The other quantities are unchecked. Measured with Al alone, in other stacks: +40 mV for each 10¹⁴/cm² (Suarez-Segovia et al., IEEE Electron Device Letters), and +0.12 V for 0.56 nm of its oxide (Zheng et al., IEEE Transactions on Electron Devices, 2022). No measured shift was compared for Ga.", "limits": "There is no silicon channel, gate metal or fixed charge, and the layer was put at the interface by hand. The potentials have no explicit long-range electrostatics. PET-MAD's energies favour large dipoles more than r²SCAN's do, so it probably exaggerates differences between layers. The slab's free faces can set its gap. The melt's height is fixed by an assumed volume for each oxide, which the added thickness mostly repeats.", "note": "This is one small glass. Its step scatters from glass to glass by 0.6 to 1.2 V, depending on the layer, so only the mean of many is a prediction. A state's shares are as the DFT code divides it among the atoms, and another division would give other shares.", "zero_of_the_shifts": "The blank only adds HfO₂ to HfO₂, which should shift nothing, yet its vacuum step lies 0.26 ± 0.05 V from that of the stack with no layer, for an unknown cause. So the zero of these shifts is unsure by about that much, and those from the blank were mostly more negative than the measured ones.", "threshold_shift_of_all_cells_V": {"mean": 0.173, "standard_error": 0.076, "cells": 128, "mean_from_the_stack_with_no_layer": 0.437}, "r2SCAN": {"vacuum_step_hafnia_less_silica_eV": -2.295, "slab_gap_eV": 4.331, "highest_filled_state_shares": {"O": 0.94, "Si": 0.0, "Hf": 0.02, "Al": 0.01, "Ga": 0.02}, "lowest_empty_state_shares": {"O": 0.4, "Si": 0.0, "Hf": 0.6, "Al": 0.0, "Ga": 0.0}, "threshold_shift_V": 0.833, "largest_force_left_eV_per_angstrom": 0.098, "dopants": {"Al": {"effective_coordination_number": 3.93, "oxygen_bond_angstrom": 1.771, "share_of_its_oxygens_on_Si": 0.23, "share_of_its_oxygens_on_Hf": 0.62}, "Ga": {"effective_coordination_number": 3.77, "oxygen_bond_angstrom": 1.842, "share_of_its_oxygens_on_Si": 0.23, "share_of_its_oxygens_on_Hf": 0.62}}, "Si_O_Si_bridges": 43, "oxygens_on_one_Si": 10, "O_O_bonds": 0}, "structure_from_the_learned_potentials": {"cell_angstrom": [10.5, 10.5, 29.0], "elements": "O Si O O O O O O O O O O O Si Si Si O O Si Si O O O O Si Si O Si Si O Si O Si O O O O Si O Si Si O O O Si O O O O O Si O O O O O O O Si O Si O Si O O Si Si Si Si O O O Hf O O Hf Hf O O O O O O O O O O O O Hf O O O Hf O Hf O O O O O O Hf O Hf O O Hf Hf Hf O O Hf O O O Hf Hf O O O O Hf O Hf Hf O Hf O Hf O Hf O O Hf Hf O O O Hf O O O Hf Al O O Al O O Ga O O Al Ga O Ga O O O O Al Ga O", "tags": "01100111000100001100110111110001100100111000001010010110000111100011001111121122222111212221111211212221112211212222112211212122112221122211121211111111111111111111", "positions_angstrom": [[9.02, 7.674, 6.27], [7.207, 8.501, 14.184], [3.08, 7.348, 11.07], [6.569, 7.898, 8.879], [5.704, 0.952, 7.921], [3.327, 9.634, 12.533], [8.618, 7.852, 13.578], [2.478, 1.929, 9.794], [7.184, 9.766, 6.332], [5.627, 4.313, 5.703], [6.888, 3.154, 7.588], [1.318, 3.743, 11.628], [9.786, 10.264, 6.229], [10.114, 6.482, 6.608], [3.222, 9.884, 6.55], [6.782, 3.162, 5.96], [1.456, 0.928, 12.828], [0.938, 8.489, 12.454], [4.653, 4.762, 6.969], [9.652, 3.538, 6.244], [5.544, 5.941, 10.488], [0.919, 6.151, 10.58], [3.261, 10.345, 8.102], [5.8, 2.566, 9.938], [5.932, 5.383, 11.97], [2.406, 6.292, 10.006], [1.571, 9.974, 10.319], [8.653, 6.934, 12.233], [9.175, 4.836, 8.866], [6.327, 1.685, 5.469], [5.993, 0.391, 6.397], [7.104, 9.961, 10.369], [2.76, 0.275, 13.584], [0.166, 2.249, 6.102], [3.303, 5.57, 6.545], [9.789, 5.752, 12.386], [5.41, 5.811, 7.935], [2.508, 6.942, 6.962], [6.258, 1.267, 12.109], [5.538, 2.577, 11.517], [7.802, 8.718, 9.62], [2.224, 7.022, 8.554], [3.272, 8.268, 6.469], [9.987, 6.098, 8.2], [8.67, 9.215, 6.76], [1.891, 0.118, 5.928], [8.64, 7.842, 10.801], [4.352, 3.371, 7.806], [8.877, 0.238, 12.053], [10.084, 5.055, 5.797], [0.534, 0.724, 6.632], [9.69, 4.238, 10.259], [1.067, 7.062, 6.25], [3.976, 1.22, 14.024], [4.711, 5.52, 12.976], [8.748, 9.251, 8.382], [8.274, 3.358, 5.388], [9.363, 3.619, 7.827], [5.638, 2.512, 8.394], [3.933, 2.864, 11.684], [7.263, 0.007, 11.901], [7.238, 6.21, 12.337], [0.203, 4.92, 11.311], [4.597, 10.316, 5.829], [0.81, 0.624, 8.261], [6.348, 6.304, 9.135], [2.662, 3.281, 10.736], [2.552, 8.212, 12.347], [2.168, 0.381, 9.151], [7.698, 5.417, 9.13], [6.68, 9.409, 12.939], [2.981, 4.734, 9.957], [0.262, 7.845, 18.109], [8.98, 6.288, 17.648], [2.136, 6.948, 18.251], [2.038, 0.822, 23.179], [1.733, 0.081, 19.545], [1.609, 9.6, 17.825], [3.788, 7.221, 23.611], [3.787, 10.028, 23.552], [7.286, 10.03, 23.559], [7.289, 1.971, 23.61], [3.788, 4.779, 23.557], [8.975, 8.928, 18.069], [1.693, 1.737, 18.163], [2.266, 4.276, 17.927], [9.028, 4.825, 21.603], [0.187, 6.308, 19.587], [9.037, 7.547, 21.796], [9.037, 0.825, 23.182], [5.536, 10.073, 21.598], [3.902, 8.897, 19.796], [7.018, 1.035, 19.65], [5.44, 10.379, 19.557], [7.378, 6.265, 19.742], [2.038, 6.073, 23.184], [9.373, 3.594, 17.987], [0.384, 9.01, 19.954], [9.027, 10.074, 21.597], [0.632, 4.589, 15.744], [7.286, 4.781, 23.565], [5.537, 4.825, 21.602], [5.539, 0.824, 23.183], [5.472, 3.534, 17.998], [5.603, 4.987, 19.464], [5.666, 6.559, 17.901], [3.788, 1.969, 23.609], [0.289, 3.41, 22.084], [3.547, 2.613, 18.172], [2.062, 5.355, 19.587], [2.035, 4.821, 21.601], [7.38, 3.748, 19.733], [3.79, 8.659, 22.081], [2.039, 2.294, 21.792], [5.538, 7.546, 21.798], [2.035, 10.07, 21.596], [3.978, 7.634, 18.239], [9.057, 5.08, 19.519], [0.286, 10.029, 23.549], [0.289, 7.221, 23.609], [7.218, 8.895, 19.966], [10.372, 1.042, 19.681], [0.288, 8.658, 22.079], [3.751, 0.984, 19.525], [7.288, 3.414, 22.086], [8.693, 10.435, 19.426], [7.289, 7.223, 23.612], [3.789, 3.41, 22.083], [0.387, 3.826, 20.017], [7.346, 2.83, 17.507], [0.29, 1.97, 23.608], [9.037, 6.075, 23.187], [5.54, 2.297, 21.797], [3.944, 6.176, 19.749], [7.373, 7.649, 18.285], [5.539, 6.074, 23.187], [9.038, 2.298, 21.795], [0.287, 4.779, 23.555], [7.855, 4.084, 16.098], [0.309, 10.231, 11.832], [3.778, 3.686, 19.958], [2.038, 7.544, 21.794], [3.271, 5.941, 15.698], [7.288, 8.664, 22.083], [7.048, 0.037, 16.589], [0.544, 7.593, 16.163], [8.301, 0.964, 17.509], [2.718, 10.053, 16.512], [3.539, 3.182, 16.048], [6.375, 3.832, 12.05], [2.154, 7.511, 15.453], [6.051, 7.484, 14.709], [6.218, 1.58, 16.127], [2.335, 4.495, 16.141], [9.486, 4.841, 16.37], [2.101, 10.082, 14.909], [0.203, 2.571, 18.689], [7.608, 9.429, 15.431], [3.525, 8.469, 16.432], [6.094, 9.457, 17.773], [2.902, 7.422, 13.748], [4.509, 1.783, 15.548], [4.525, 6.573, 14.391], [3.855, 0.816, 16.905]]}, "structure_after_r2SCAN": {"cell_angstrom": [10.5, 10.5, 29.0], "elements": "O Si O O O O O O O O O O O Si Si Si O O Si Si O O O O Si Si O Si Si O Si O Si O O O O Si O Si Si O O O Si O O O O O Si O O O O O O O Si O Si O Si O O Si Si Si Si O O O Hf O O Hf Hf O O O O O O O O O O O O Hf O O O Hf O Hf O O O O O O Hf O Hf O O Hf Hf Hf O O Hf O O O Hf Hf O O O O Hf O Hf Hf O Hf O Hf O Hf O O Hf Hf O O O Hf O O O Hf Al O O Al O O Ga O O Al Ga O Ga O O O O Al Ga O", "tags": "01100111000100001100110111110001100100111000001010010110000111100011001111121122222111212221111211212221112211212222112211212122112221122211121211111111111111111111", "positions_angstrom": [[9.02, 7.674, 6.27], [7.411, 8.54, 14.218], [3.137, 7.379, 11.075], [6.569, 7.898, 8.879], [5.704, 0.952, 7.921], [3.51, 9.684, 12.533], [8.764, 7.879, 13.528], [2.512, 1.939, 9.78], [7.184, 9.766, 6.332], [5.627, 4.313, 5.703], [6.888, 3.154, 7.588], [1.365, 3.739, 11.614], [9.786, 10.264, 6.229], [10.114, 6.482, 6.608], [3.222, 9.884, 6.55], [6.782, 3.162, 5.96], [1.654, 0.963, 12.926], [1.114, 8.55, 12.55], [4.653, 4.762, 6.969], [9.652, 3.538, 6.244], [5.584, 5.951, 10.512], [0.966, 6.166, 10.598], [3.261, 10.345, 8.102], [5.822, 2.578, 9.932], [6.011, 5.38, 11.972], [2.448, 6.316, 10.015], [1.6, 10.02, 10.369], [8.723, 6.918, 12.212], [9.175, 4.836, 8.866], [6.327, 1.685, 5.469], [5.993, 0.391, 6.397], [7.189, 9.92, 10.437], [2.996, 0.316, 13.626], [0.166, 2.249, 6.102], [3.303, 5.57, 6.545], [9.85, 5.734, 12.398], [5.41, 5.811, 7.935], [2.508, 6.942, 6.962], [6.366, 1.288, 12.088], [5.595, 2.576, 11.511], [7.832, 8.691, 9.622], [2.224, 7.022, 8.554], [3.272, 8.268, 6.469], [9.987, 6.098, 8.2], [8.67, 9.215, 6.76], [1.891, 0.118, 5.928], [8.676, 7.774, 10.764], [4.352, 3.371, 7.806], [9.001, 0.273, 12.092], [10.084, 5.055, 5.797], [0.534, 0.724, 6.632], [9.722, 4.259, 10.257], [1.067, 7.062, 6.25], [4.223, 1.258, 14.078], [4.815, 5.506, 13.013], [8.748, 9.251, 8.382], [8.274, 3.358, 5.388], [9.363, 3.619, 7.827], [5.638, 2.512, 8.394], [3.984, 2.86, 11.682], [7.387, 0.034, 11.931], [7.302, 6.216, 12.379], [0.253, 4.919, 11.304], [4.597, 10.316, 5.829], [0.81, 0.624, 8.261], [6.348, 6.304, 9.135], [2.713, 3.286, 10.725], [2.718, 8.261, 12.379], [2.168, 0.381, 9.151], [7.698, 5.417, 9.13], [6.825, 9.504, 13.052], [3.029, 4.756, 9.971], [0.682, 7.972, 18.197], [9.321, 6.359, 17.715], [2.557, 7.079, 18.342], [2.447, 1.012, 23.254], [2.161, 0.214, 19.605], [2.014, 9.718, 17.895], [4.196, 7.41, 23.686], [4.196, 10.217, 23.626], [7.695, 10.219, 23.634], [7.698, 2.161, 23.684], [4.196, 4.968, 23.631], [9.381, 9.016, 18.16], [2.109, 1.872, 18.282], [2.664, 4.393, 17.986], [9.436, 5.014, 21.678], [0.58, 6.44, 19.644], [9.445, 7.736, 21.87], [9.445, 1.014, 23.256], [5.945, 10.262, 21.672], [4.292, 9.072, 19.866], [7.424, 1.22, 19.624], [5.858, 10.531, 19.628], [7.78, 6.426, 19.835], [2.446, 6.262, 23.258], [9.728, 3.668, 18.098], [0.798, 9.165, 20.034], [9.435, 10.263, 21.672], [0.966, 4.626, 15.84], [7.694, 4.97, 23.64], [5.945, 5.014, 21.677], [5.947, 1.013, 23.258], [5.877, 3.64, 18.091], [6.004, 5.131, 19.534], [6.064, 6.673, 17.983], [4.196, 2.158, 23.684], [0.697, 3.599, 22.158], [3.959, 2.746, 18.23], [2.484, 5.488, 19.646], [2.444, 5.01, 21.676], [7.763, 3.912, 19.867], [4.198, 8.848, 22.155], [2.447, 2.484, 21.866], [5.946, 7.735, 21.873], [2.444, 10.259, 21.671], [4.393, 7.783, 18.316], [9.445, 5.208, 19.587], [0.694, 10.218, 23.624], [0.697, 7.41, 23.684], [7.615, 9.076, 20.038], [10.762, 1.162, 19.728], [0.697, 8.847, 22.154], [4.185, 1.148, 19.594], [7.696, 3.604, 22.161], [9.1, 10.562, 19.457], [7.698, 7.412, 23.686], [4.197, 3.599, 22.158], [0.797, 3.972, 20.088], [7.713, 2.865, 17.578], [0.698, 2.159, 23.683], [9.445, 6.264, 23.261], [5.949, 2.486, 21.872], [4.36, 6.342, 19.833], [7.767, 7.762, 18.356], [5.947, 6.263, 23.262], [9.446, 2.487, 21.87], [0.695, 4.968, 23.629], [8.212, 4.133, 16.188], [0.455, 10.284, 11.95], [4.159, 3.856, 20.024], [2.446, 7.733, 21.868], [3.568, 6.017, 15.739], [7.696, 8.853, 22.158], [7.387, 0.088, 16.615], [0.898, 7.672, 16.262], [8.672, 0.993, 17.507], [3.093, 10.124, 16.55], [3.905, 3.263, 16.106], [6.445, 3.83, 12.032], [2.488, 7.608, 15.509], [6.274, 7.513, 14.746], [6.55, 1.636, 16.186], [2.676, 4.562, 16.192], [9.83, 4.914, 16.466], [2.407, 10.102, 14.976], [0.612, 2.707, 18.774], [7.884, 9.408, 15.493], [3.886, 8.537, 16.484], [6.448, 9.546, 17.851], [3.146, 7.495, 13.775], [4.834, 1.839, 15.579], [4.766, 6.608, 14.392], [4.201, 0.896, 16.959]]}, "run_times": ["melt and quench of 2 cells with the learned potential PET-MAD, 64 runs (164 atoms): 2,013 to 5,082 s each on 4 vCPUs (AMD EPYC, Intel Xeon).", "r²SCAN relaxation, 128 runs (164 atoms): 107 to 628 s each on 16 vCPUs (AMD EPYC, Intel Xeon).", "HSE06 single point, 4 runs (164 atoms): 346 to 918 s each on 16 vCPUs (AMD EPYC, Intel Xeon)."]}